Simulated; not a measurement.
{"formula": "ZnInAlTe3Se", "space_group": "P1", "property": "band gap under pressure", "method": {"name": "r²SCAN+rVV10, from cells of slightly less and more volume with the shape and atoms relaxed, at 0 K", "program": "dft", "known_error": "In our tests of r²SCAN on nine mostly stiff crystals without moments, the gap's dE/d ln V was on average 1.0 eV from the measured one and its dE/dP 7 meV per GPa, though a soft crystal's error per GPa can be many times that."}, "notes": ["The slopes leave out spin–orbit coupling, which can change them.", "The remaining notes are on the crystal's structure and ground state.", "The gap in r²SCAN+rVV10 is typically 20 to 30% too narrow, by our tests.", "With spin–orbit coupling a gap in r²SCAN+rVV10 is usually too narrow, so it needn't be nearer the real one than the gap without."], "caution": "Some of these results are doubtful; see the notes after them.", "values": {"gap_slope_with_pressure_meV_per_GPa": -62.3, "gap_slope_with_log_volume_eV": 2.23, "least_direct_gap_slope_with_log_volume_eV": null, "hydrostatic_bulk_modulus_GPa": 35.8}, "structure": {"cell": {"a": 5.923, "b": 5.919, "c": 7.312, "alpha": 66.11, "beta": 66.42, "gamma": 89.5}, "sites": [["Zn", "1a", 0, 0, 0], ["In", "1a", 0.7546, 0.2362, 0.4863], ["Al", "1a", 0.5191, 0.4771, 0.0029], ["Te", "1a", 0.1608, 0.6351, 0.2533], ["Te", "1a", 0.3626, 0.401, 0.7401], ["Te", "1a", 0.9152, 0.8378, 0.7411], ["Se", "1a", 0.6182, 0.1055, 0.2369]], "relaxed_in": "r²SCAN+rVV10", "starting_structure": "a calculated one from the Open Quantum Materials Database"}, "ground_state": {"method": "r²SCAN+rVV10", "program": "dft", "energy_above_hull_meV_per_atom": 32, "band_gap_eV": 1.62, "band_gap_with_spin_orbit_eV": 1.42, "magnetic_order": "none"}, "notes_on_the_results": {"notes": ["With 2% less and more volume (steps of 0.02 in ln V), and the shape and atoms relaxed, the pressure changes by +0.75 and −0.68 GPa, which is a bulk modulus of 35.8 GPa. Each 1% of volume changes a by 0.30%, b by 0.32% and c by 0.32%, and the angles too.", "The r²SCAN+rVV10 gap changes by −46 meV when squeezed and by +43 meV when stretched, so dE/d ln V is 2.23 eV and dE/dP is −62.3 meV per GPa.", "The least direct gap changes by +4 meV when squeezed and by −18 meV when stretched. Those make no single slope. The squeezed side alone gives a dE/d ln V of −0.22 eV and the stretched side −0.91, and neither counts as a result."]}, "run_times": {"this_property": ["r²SCAN+rVV10 relaxation in a fixed cell, 9 runs (7 atoms, 225 k-points): from 19 s (1 step) to 43 s (5 steps) on 16 vCPUs (AMD EPYC), summing to 4.8 min.", "r²SCAN+rVV10 single point with band energies, 3 runs (7 atoms): from 9 s (4×4×4 k-mesh, bands at 97 k-points) to 11 s (48 k-points, bands at 96 k-points) on 16 vCPUs (AMD EPYC), summing to 29 s.", "Together these used 84 vCPU-minutes."]}}